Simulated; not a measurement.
{"formula": "NH4FeMo2O8", "space_group": "Pnma", "property": "magnetic ordering temperature, exchange couplings and magnons", "method": {"name": "r²SCAN+U (U = 2.5 eV on Fe and 2.7 eV on Mo) fit to collinear orders' energies, with a classical Monte Carlo", "program": "The DFT code and UppASD 6.0.2", "known_error": "On oxides and fluorides with a U it was mostly too low, and came within a quarter of the measured ordering temperature for 7 of 9 in our first test but only 1 of 11 in a second, where it gave 0.1 to 2 times the measured one, and it was far too high for a ferromagnetic iodide."}, "notes": ["These values belong to the calculated collinear order, which may well not be the real one, and another order would have others.", "The couplings are from the energies of collinear orders, with the relaxed crystal held. 15 runs were made, in cells of up to 128 atoms. The k-meshes have 8 to 12 points.", "The model leaves out anisotropy, which can hold a collinear order against a small gain.", "The Curie–Weiss temperature is much rougher than an ordering temperature, and can have the wrong sign where couplings compete.", "A coupling's neighbours are the number of such pairs that an atom of its first site has, on average.", "With the same couplings, quantum spins S would have mean-field and Curie–Weiss temperatures (S + 1)/S times as large as these classical ones.", "With a U the couplings and magnons may still be too strong. Classical spins order too low, which can hide that in the temperature.", "The remaining notes are on the crystal's structure and ground state.", "In our tests on oxides, the gap in r²SCAN with a U missed measured ones by 0.5 eV on average, and was about as often too wide as too narrow.", "r²SCAN+U can choose the wrong magnetic order, or give one to a crystal that really has none."], "caution": "Some of these results are doubtful; see the notes after them.", "structure": {"cell": {"a": 14.794, "b": 5.671, "c": 8.77}, "sites": [["N", "4c", 0.1178, 0.25, 0.0388], ["H", "4c", 0.0717, 0.25, 0.1263], ["H", "4c", 0.1815, 0.25, 0.085], ["H", "8d", 0.109, 0.1027, 0.9727], ["Fe", "4c", 0.3835, 0.25, 0.1893], ["Mo", "4c", 0.2203, 0.25, 0.4993], ["Mo", "4c", 0.4659, 0.25, 0.7924], ["O", "4c", 0.1354, 0.25, 0.3673], ["O", "4c", 0.3244, 0.25, 0.3926], ["O", "4c", 0.3648, 0.25, 0.6961], ["O", "4c", 0.4486, 0.25, 0.9913], ["O", "8d", 0.0306, 0.501, 0.7694], ["O", "8d", 0.204, 0.5111, 0.6103]], "relaxed_in": "r²SCAN+U (U = 2.5 eV on Fe and 2.7 eV on Mo)", "starting_structure": "a measured one from the Crystallography Open Database"}, "values": {"neel_temperature_K": null, "mean_field_temperature_K": null, "curie_weiss_temperature_K": -15, "model_keeps_the_order": false, "magnon_bandwidth_meV": null, "mean_spins_with_what_they_induce_μB": {"Fe": 5.0}, "chief_couplings": [{"pair": "Fe–Fe", "distance_Å": 5.56, "neighbours": 2, "spins": "opposed", "J_meV": -0.53}, {"pair": "Fe–Fe", "distance_Å": 5.67, "neighbours": 2, "spins": "parallel", "J_meV": -0.4}, {"pair": "Fe–Fe", "distance_Å": 6.55, "neighbours": 4, "spins": "opposed", "J_meV": -0.44}, {"pair": "Fe–Fe", "distance_Å": 7.04, "neighbours": 2, "spins": "opposed", "J_meV": -0.03}, {"pair": "Fe–Fe", "distance_Å": 7.47, "neighbours": 2, "spins": "parallel", "J_meV": -0.02}, {"pair": "Fe–Fe", "distance_Å": 8.77, "neighbours": 2, "spins": "parallel", "J_meV": -0.03}, {"pair": "Fe–Fe", "distance_Å": 9.38, "neighbours": 4, "spins": "parallel", "J_meV": -0.01}]}, "ground_state": {"method": "r²SCAN+U", "program": "dft", "energy_above_hull_meV_per_atom": 44, "magnetic_order": "antiferromagnetic"}, "notes_on_the_results": {"notes": ["They are fitted to E = −Σ J e·e over pairs of unit vectors, so a positive J favours parallel spins. There are 7 couplings, out to 9.4 Å, which take in those of longer bonds. The fit misses the energies by 0.00 meV per spin, where those energies span 2.9 meV per spin.", "All of one atom's couplings add up to: Fe +1.96 meV. In such a sum each counts as positive where it favours this order. In the model, parallel spins lie 2.9 meV per spin above this order, with the structure held.", "Cooled in UppASD, the model ends in a spiral or canted state, 0.01 meV per spin below this order. That gain is 1.1% of the cooled state's energy. In that state the Fe–Fe pairs at 5.67 Å that are parallel in this order have a mean cosine of +0.57, and the Fe–Fe pairs at 6.55 Å that are opposed in this order have a mean cosine of −0.89.", "In a classical Monte Carlo (UppASD) the cooled state orders at 3.8 K, against 7.7 K in mean field. Since that state isn't the collinear order that was calculated, neither of its temperatures is given as a value."]}, "run_times": {"this_property": ["r²SCAN+U single point, 15 runs (spin-polarised): from 25 s (64 atoms, 12 k-points) to 88 s (128 atoms, 12 k-points) on 16 vCPUs (Intel Xeon), summing to 14 min.", "UppASD, classical Heisenberg Monte Carlo temperature scan with the model's ground state (4 spins and 36 couplings per cell, supercells of some thousands of spins): 46 s on 16 vCPUs (AMD EPYC).", "Together these used 4.1 vCPU-hours."]}}